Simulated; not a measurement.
{"formula": "ZnGa3Al12", "space_group": "P4/mmm", "property": "orbital make-up of the electronic states", "method": {"name": "r²SCAN, with Löwdin's projections of the states", "program": "our DFT code", "known_error": "In our tests on 61 crystals, our DFT code and VASP agreed within 0.05 eV on a centre and 1 point on a share nine times in ten, but another choice of orbitals often changes a share by 10 to 60% of itself, and typically moves a centre by 0.1 eV, or by 0.3 for an early metal's d and 0.7 for a metal's p."}, "notes": ["Our DFT code projects the states on free atoms' orbitals, made orthogonal by Löwdin's method, and our own script averages over energy, so counts and shares are approximate.", "A shell's centre is the mean energy of the middle 80% of its filled states, over all its element's atoms, and its marks are the means around their 10% and 90% points. Its count includes its share of the bonds, so a formally empty shell has one too.", "In our tests against measurement (in arXiv:1505.05245 and arXiv:2007.11150), r²SCAN put the d states of Zn and Cd 1.6 to 3.2 eV too high.", "Energies are from the Fermi level, and states are counted down to −17 eV. A shell may have gaps between its marks, so its centre is a mean and needn't be a level. Weight in a distant band can pull a mark far out, and the centre too.", "Densities of states are of both spins, and are converged to about 5%, except beside narrow peaks and in dips. Those at the Fermi level are averaged over about 0.1 eV, so beside a steep edge they take in its tail.", "The rest of the states lies in shells that aren't named, such as most elements' outer s, or in no orbital, as between the atoms. Most metals' empty p shells aren't projected on, so their neighbours' counts and shares take in part of that weight."], "values": {"filled_shells": {"Zn 3d": {"electrons_per_atom": 9.9, "centre_eV": -7.97, "lower_mark_eV": -8.2, "upper_mark_eV": -7.5}, "Ga 4s": {"electrons_per_atom": 1.1, "centre_eV": -5.99, "lower_mark_eV": -10.6, "upper_mark_eV": -1.2}, "Ga 4p": {"electrons_per_atom": 2.2, "centre_eV": -4.43, "lower_mark_eV": -9.1, "upper_mark_eV": -0.9}, "Al 3p": {"electrons_per_atom": 2.1, "centre_eV": -4.69, "lower_mark_eV": -9.5, "upper_mark_eV": -0.9}}, "states_at_the_fermi_level_per_eV_per_atom": 0.35, "mean_states_per_eV_per_atom_in_ranges_from_the_fermi_level": {"−1.5 to 0 eV": 0.34, "−0.3 to 0 eV": 0.34, "0 to 0.3 eV": 0.37, "0 to 1.5 eV": 0.38}, "shares_at_the_fermi_level_percent": {"Al 3p": 48, "Ga 4p": 11, "Ga 4s": 6, "the rest": 34}, "states_at_the_fermi_level_per_eV_per_atom_of_its_element": {"Zn 3d": 0.018, "Ga 4s": 0.12, "Ga 4p": 0.21, "Al 3p": 0.22}}, "structure": {"cell": {"a": 3.999, "c": 15.994}, "sites": [["Zn", "1a", 0, 0, 0], ["Ga", "1b", 0, 0, 0.5], ["Ga", "2g", 0, 0, 0.2495], ["Al", "1c", 0.5, 0.5, 0], ["Al", "1d", 0.5, 0.5, 0.5], ["Al", "2h", 0.5, 0.5, 0.2487], ["Al", "4i", 0, 0.5, 0.1226], ["Al", "4i", 0, 0.5, 0.3746]], "relaxed_in": "r²SCAN", "starting_structure": "a calculated one from the Alexandria database"}, "ground_state": {"method": "r²SCAN", "program": "our DFT code", "energy_above_hull_meV_per_atom": 51, "magnetic_order": "none"}, "notes_on_the_results": {"notes": ["Within 1.5 eV of the Fermi level the density of states, per eV and atom and averaged over about 0.1 eV, is highest (0.41) at +1.35 eV. Within 1.5 eV of the Fermi level it is lowest (0.30) at −1.45 eV."]}, "run_times": {"this_property": ["Our DFT code, r²SCAN single point with density of states (16 atoms, 243 k-points, 1,445-point k-mesh for the density of states): 19 s on 16 vCPUs (AMD EPYC)."]}}